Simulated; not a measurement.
{"step": "TaH2(Cp)* → TaH(Cp)* + H*", "abbreviations": {"Cp": "cyclopentadienyl, C5H5"}, "face": "TaSi₂(10-12)", "about": "Part of a network of reactions for the thermal atomic layer deposition of TaSi2 on itself. The slab was cut from the crystal at rev-vdW-DF2's lattice (a = 4.800, c = 6.586 Å), and is 7.6 Å thick, with its lowest 52% of atoms held and Si outermost. In rev-vdW-DF2 it had the lowest surface energy of 24 endings of 6 low-index faces that aren't polar, each in its smallest cell, at chemical potentials midway between those of the film's equilibria with its two neighbouring solids. In rev-vdW-DF2's tests of this slab with Cl, CO and an adatom, a finer k-mesh than the energies' moved an energy of adsorption by up to 0.009 eV (0.6%), a wider cell (where the site was the same) by 0.01 eV (0.7%), and more held layers by 0.06 eV (3.8%), where the percentages are of those energies' mean size.", "method": "Plane-wave PAW DFT in our DFT code. rev-vdW-DF2 made the structures and vibrations, from starts that learned potentials proposed, and r²SCAN+rVV10, optB88-vdW and RPBE are single points on those structures. optB88-vdW is close kin to rev-vdW-DF2, so their agreement shows little, and RPBE has no dispersion, so it binds large fragments too weakly. A star marks what is adsorbed. Each fragment is alone in its cell on a clean face, where a film that grows is crowded and rough. Energies are electronic, with no zero-point energy unless they say so. The slab is Ta27Si60, with its lowest 45 atoms held, in a cell of 1.53 nm² by 25 Å, with a dipole correction. Its k-mesh is 2×2 shifted for structures and 3×3 shifted for energies, which are extrapolated from a Gaussian smearing of 0.2 eV. Each energy had a search for lower electronic states. rev-vdW-DF2's also tested for a magnet, and the other methods have spin only where it found one. Wavenumbers are with the slab held still, so by the reduced mass the stretch of a bond to one of its atoms is too low, by up to about half where that atom is much the lighter. Reactants and products are each at their lowest found, and apart, from runs that aren't among those timed here. Atoms count as bonded within 1.22 times the sum of their covalent radii plus 0.1 Å, and hollows of different stacking aren't told apart.", "search": "The learned potential PET-MAD began 18 scans and 40 guesses with the bonds half made, and refined the lowest, which it also tried at 24 other places. Another learned potential climbed from 32 copies of the lowest tops. DFT tried 2 of the lowest paths, and a lower one may exist. Moves between sites and conformers are taken to be faster than the step. One calculator jumped between all these structures, which is the likely cause of any warning on its trajectory's energy.", "known_errors": ["Against 15 barriers of small molecules on Ru, Rh, Ir and NiAl, derived from measurements (three are those of functionals that match molecular beams, one of them RPBE), the mean absolute error was 0.41 eV (46% of the mean size) in rev-vdW-DF2, 0.50 (55%) in r²SCAN+rVV10, 0.35 (39%) in optB88-vdW and 0.16 (18%) in RPBE. On average rev-vdW-DF2 put the 7 from the gas 0.56 eV (77%) too low, the 5 splittings on the surface 0.29 eV (31%) too low and the 3 recombinations 0.28 eV (22%) too high. In rev-vdW-DF2, 29 differences between them of over 0.2 eV (0.87 on average) were 58% off, and 86% had the right sign. So rev-vdW-DF2 missed our pass mark (0.2 eV and 25%, with differences under 50% off and 85% right in sign). RPBE met it. Trends between faces are barely tested. No measured case had a halogen, a precursor or a large ligand, or was on Mo or a silicide.", "In all 26 whole reactions that were checked against tabulated enthalpies (of metal halides, carbonyls and RuO₄), all four methods put the way from the gaseous precursor to the film too far uphill, by a mean 1.6 to 1.9 eV a molecule (47% to 57% of the mean size). Their spread doesn't show this error, and how it's shared among the steps is unknown.", "A random 162 steps were searched again on PET-MAD alone, about three times as hard and from another seed. In rev-vdW-DF2 its top was over 0.1 eV lower (about 14% of a typical barrier) in 24, and that much higher in 11. Only 10 of the lower ones were converged saddles that lead to the products, and those were at most 0.5 eV lower.", "As a test of the program alone, VASP made r²SCAN+rVV10 single points on the same structures for 1099 steps of smaller fragments without spin. Its barriers differed from our DFT code's by a mean 0.004 eV (0.6% of their mean size), and by at most 0.03."], "outcome": "The top is a saddle that was converged on DFT's forces, with a negative curvature along its mode. DFT relaxations from its two sides gave the structures before and after it. Those could stop at 0.05 eV/Å, so either may be a shelf and no true minimum.", "top_above_the_reactants_eV": {"rev-vdW-DF2": 0.26, "r²SCAN+rVV10": 0.17, "optB88-vdW": 0.28, "RPBE": 0.11, "range": "0.17 eV, 83% of their mean size (0.11 eV without RPBE)"}, "reaction_energy_eV": {"rev-vdW-DF2": -0.17, "r²SCAN+rVV10": -0.25, "optB88-vdW": -0.13, "RPBE": -0.31, "range": "0.18 eV, 84% of their mean size (0.12 eV without RPBE)", "signs": "agree"}, "rates": {"about": "By transition-state theory, at kT/h over the highest in free energy of the top and the two sides, with no tunnelling, diffusion or count of equivalent paths. Where two fragments meet, a constant is per site, and is to be multiplied by both coverages. The adsorbate's atoms vibrate harmonically on a rigid slab, with imaginary modes and those under 50 cm⁻¹ raised to that, which understates the entropy of what is loosely bound.", "°C": [200, 300, 400], "forward": {"rev-vdW-DF2_zero_point_change_to_the_top_eV": -0.06, "rev-vdW-DF2_prefactor_over_the_top_at_300_°C_per_s": "8.9e+12", "log10_rate_constant_per_s": {"rev-vdW-DF2": [10.8, 11.2, 11.5], "r²SCAN+rVV10": [11.6, 11.9, 12.1], "optB88-vdW": [10.5, 11.0, 11.3], "RPBE": [12.3, 12.5, 12.6], "range": [1.8, 1.5, 1.3], "range_without_RPBE": [1.1, 0.9, 0.8]}}, "backward": {"rev-vdW-DF2_zero_point_change_to_the_top_eV": -0.05, "rev-vdW-DF2_prefactor_over_the_top_at_300_°C_per_s": "8.6e+12", "log10_rate_constant_per_s": {"rev-vdW-DF2": [8.9, 9.6, 10.2], "r²SCAN+rVV10": [8.9, 9.6, 10.2], "optB88-vdW": [9.1, 9.8, 10.3], "RPBE": [9.0, 9.7, 10.2], "range": [0.2, 0.2, 0.1], "range_without_RPBE": [0.2, 0.2, 0.1]}}}, "in_rev-vdW-DF2": {"apart": {"TaH2(Cp)*": "Ta to 3 Si and 3 Ta; H to 2 Ta; H to 1 Ta", "TaH(Cp)*": "Ta to 4 Si and 2 Ta; H to 1 Ta", "H*": "H to 1 Si and 1 Ta"}, "along_the_path": {"before": {"eV_against_the_top_on_the_structures_mesh": -0.1, "parting_Ta1–H13_Å": 1.97, "bonded": "Ta to 4 Si and 2 Ta; H to 1 Ta (×2)"}, "top": {"eV_against_the_top_on_the_structures_mesh": 0.0, "parting_Ta1–H13_Å": 2.49, "bonded": "Ta to 4 Si and 2 Ta; H to 1 Ta; H to 1 Si and 1 Ta"}, "after": {"eV_against_the_top_on_the_structures_mesh": -0.03, "parting_Ta1–H13_Å": 2.99, "bonded": "Ta to 4 Si and 2 Ta; H to 1 Ta; H to 1 Si and 1 Ta"}}, "at_the_top": {"bonds_to_the_slab_Å": {"Ta1–Si(s)": [2.55, 2.61, 2.64, 2.88], "Ta1–Ta(s)": [2.9, 3.51], "H12–Ta(s)": [1.95], "H13–Si(s)": [1.89], "H13–Ta(s)": [1.93]}, "own_bonds_Å": {"Ta1–C2": 2.41, "Ta1–C4": 2.44, "C2–C4": 1.42, "Ta1–C6": 2.42, "C4–C6": 1.43, "Ta1–C8": 2.41, "C6–C8": 1.43, "Ta1–C10": 2.4, "C2–C10": 1.43, "C8–C10": 1.43, "Ta1–H12": 1.86}, "bader_charge_e": 0.05, "bader_charges_e": {"Ta1": 1.29, "C2": -0.15, "C4": -0.13, "C6": -0.15, "C8": -0.14, "C10": -0.14}, "work_function_eV": {"clean": 4.94, "with_it": 4.16}, "d_band_centre_of_the_bonded_atoms_when_clean_eV": 0.62, "largest_move_of_a_slab_atom_Å": 0.67, "wavenumbers_cm-1": "292i 52 64 73 123 138 158 300 319 325 584 596 628 639 801 802 817 824 827 889 891 994 1001 1049 1052 1105 1247 1273 1344 1349 1368 1408 1413 1417 3135 3138 3148 3152 3160", "structure_Å": "Ta1 0.00 0.00 1.01; C2 -0.78 0.22 3.28; H3 -1.59 0.90 3.53; C4 -0.91 -1.16 2.95; H5 -1.84 -1.71 2.89; C6 0.39 -1.69 2.71; H7 0.63 -2.71 2.44; C8 1.34 -0.64 2.91; H9 2.42 -0.73 2.83; C10 0.62 0.54 3.26; H11 1.05 1.51 3.48; H12 0.35 1.82 1.14; H13 -1.53 -1.92 0.61; Si(s) -0.33 -0.30 -1.59; Ta(s) 0.46 2.25 -0.76; Ta(s) -2.74 -1.30 -0.76; Si(s) 1.48 -1.87 -0.60; Si(s) 2.31 0.48 -0.10; Si(s) -2.08 1.14 0.06; Si(s) -1.49 -3.58 -0.28"}}, "doubts": ["Some of these results are doubtful; see the notes after them."], "notes_on_the_results": {"doubts": ["TaH2(Cp)* moves an atom of the slab by 1.53 Å, so it doesn't simply lie on the face as that was cut."]}, "run_times": ["a search for a fragment's poses with the learned potential PET-MAD (100 atoms): 741 s on 16 vCPUs (Intel Xeon).", "a search for a step's saddles with the learned potential PET-MAD (100 atoms): 422 s on 16 vCPUs (Intel Xeon).", "rev-vdW-DF2 search for a saddle and its ends in our DFT code, with the learned potential PET-MAD choosing the steps (100 atoms): 751 s on 16 vCPUs (AMD EPYC).", "rev-vdW-DF2 relaxation of a slab in our DFT code (87 atoms): 36 s on 16 vCPUs (AMD EPYC).", "rev-vdW-DF2 single point on a slab in our DFT code, with a search for lower electronic states, 3 runs (87 to 100 atoms): 24 to 751 s each on 16 vCPUs (AMD EPYC, Intel Xeon).", "r²SCAN+rVV10 single point on a slab in our DFT code, with a search for lower electronic states, 2 runs (87 to 100 atoms): 135 to 252 s each on 16 vCPUs (AMD EPYC).", "optB88-vdW single point on a slab in our DFT code, with a search for lower electronic states, 2 runs (87 to 100 atoms): 43 to 80 s each on 16 vCPUs (AMD EPYC).", "RPBE single point on a slab in our DFT code, with a search for lower electronic states, 2 runs (87 to 100 atoms): 48 to 93 s each on 16 vCPUs (AMD EPYC, Intel Xeon).", "searches for saddles and their ends with a learned potential, and not DFT (100 atoms): 18 s on one shared H100.", "rev-vdW-DF2 force constants of an adsorbate by finite differences in our DFT code, 3 runs (100 atoms): 529 to 872 s each on 16 vCPUs (AMD EPYC, Intel Xeon)."]}